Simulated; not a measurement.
{"formula": "Zn3Te2Se", "space_group": "Cc", "property": "point defect", "of": {"defect": "F on Te's site", "site": ["Te", "4a", 0.3847, 0.0846, 0.1374]}, "method": {"name": "HSE06 supercell at one k-point, with the atoms held where r²SCAN+rVV10 left them after a search in PBEsol, and corrected for its size", "program": "VASP 6.6.1, with our DFT code for the band gap and the permittivities, and pydefect 0.10.1 for the correction", "known_error": "Twenty donors' levels were 0.13 eV from measured ones on average, but the eight deeper than 0.1 eV were 0.3 off and the worst 1.2."}, "notes": ["Charges from +1 to −3 were calculated, in a supercell of 48 atoms whose images lie 11.1 Å apart. There, at one mean-value k-point, away from Γ, VASP relaxed 18 defect structures with PBEsol, and then, with r²SCAN+rVV10, the best at each charge that the defect held. A relaxation stops, often at its first step in the second functional, once it is predicted to gain under 4 meV more in the first or 8 meV in the second, and that gain is counted. One that runs out of steps may have up to 50 meV left. The size correction (after Kumagai and Oba) uses a static permittivity of 10.1 to 10.2 by axis. Of two sites it is on the one that is lowest at a charge of +1, by 0.35 eV in PBEsol. Its other charges were started only there, and on another site its levels may differ.", "Only the nearest neighbours are listed, so longer bonds may be left out.", "The remaining notes are on the crystal's structure and ground state.", "The gap in r²SCAN+rVV10 is typically 20 to 30% too narrow, by our tests.", "With spin–orbit coupling a gap in r²SCAN+rVV10 is usually too narrow, so it needn't be nearer the real one than the gap without."], "values": {"host_band_gap_eV": 2.23, "stable_charges": [1, -1], "transition_levels": [{"charges": "+1/-1", "above_valence_band_eV": 1.51, "below_conduction_band_eV": 0.71}]}, "structure": {"cell": {"a": 7.269, "b": 12.589, "c": 7.265, "beta": 109.43}, "sites": [["Zn", "4a", 0, 0.0751, 0], ["Zn", "4a", 0.0044, 0.2396, 0.5187], ["Zn", "4a", 0.0268, 0.4165, 0.0199], ["Te", "4a", 0.3847, 0.0846, 0.1374], ["Te", "4a", 0.3854, 0.253, 0.6371], ["Se", "4a", 0.3853, 0.42, 0.1382]], "relaxed_in": "r²SCAN+rVV10", "starting_structure": "a calculated one from the Alexandria database"}, "ground_state": {"method": "r²SCAN+rVV10", "program": "our DFT code", "energy_above_hull_meV_per_atom": 13, "magnetic_order": "none"}, "notes_on_the_results": {"notes": ["VASP then ran HSE06 on five of the defect's structures and on the perfect cell, with the atoms held. Those are the states that were stable in r²SCAN or might become so, and the hybrid hasn't tested any other charge. The valence-band top is the perfect cell's highest level, moved by r²SCAN's step from its k-point to the true top, and the gap of 2.2 eV is HSE06's by our DFT code. These values leave out spin–orbit coupling, which narrows the ground state's gap by 0.21 eV.", "As the Fermi level rises through the gap, the defect's charge goes from +1 to −1. (+1/−1) lies 1.51 eV above the valence-band top and 0.71 eV below the conduction-band bottom. It takes more than one electron at once (negative U), and there the charge 0 lies 0.59 eV higher.", "Counting from the valence-band top, the study from r²SCAN+rVV10's energies, in the same gap, has (+1/−1) at 1.35 eV.", "At a charge of +1, it has 2 Zn at 2.01 Å, where Te had 4 Zn at 2.63 Å (of which 2 Zn are now 3.53 to 3.86 Å away), and lies 0.8 Å off the site. At a charge of −1, it has 2 Zn at 2.00 Å, where Te had 4 Zn at 2.63 Å (of which 2 Zn are now 2.97 to 3.18 Å away), and lies 1.2 Å off the site, and one Zn atom has moved 1.2 Å off its site."]}, "run_times": {"this_property": ["Our DFT code, r²SCAN single point, 2 runs (12 atoms): 22 s (5×5×5 k-mesh) and 29 s (36 k-points) on 4 vCPUs.", "Our DFT code, r²SCAN single point with band energies, 2 runs (12 atoms, 36 k-points): 11 s (bands at 83 k-points) and 11 s (bands at 19 k-points) on 16 vCPUs (AMD EPYC).", "Our DFT code, r²SCAN single point with band energies (12 atoms, 4×4×4 k-mesh, bands at 4 k-points): 25 s on 4 vCPUs (AMD EPYC).", "Our DFT code, HSE06 single point with band energies (12 atoms, 36 k-points, bands at 2 k-points): 2.5 min on 16 vCPUs (AMD EPYC).", "Our DFT code, r²SCAN DFPT Γ-point phonons, permittivity and Born charges with their ground state (12 atoms, 60 k-points, 5×5×5 k-mesh for the density and further k-points of its own for the field's response): 3.7 min on 16 vCPUs (AMD EPYC).", "pydefect, finite-size charge corrections, 23 runs: 1 to 3 s each on 4 vCPUs (AMD EPYC), summing to 45 s.", "Its runs, timed or not, include those on the perfect crystal, and the semilocal search for the defect's structures."]}}